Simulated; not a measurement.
{"formula": "VFeNiGa", "space_group": "F-43m", "property": "altermagnetism and spin splitting", "method": {"name": "r²SCAN", "program": "dft", "known_error": "Its classing of a given order agreed with a second analysis for all 137 antiferromagnets in our tests, so it is as sure as the calculated order and structure."}, "notes": ["The remaining notes are on the crystal's structure and ground state.", "r²SCAN puts the magnetic metals Cr, Fe and Co too low in energy beside many of their compounds, so one that has been made can seem unstable, most of all where that element is among its competing phases.", "r²SCAN can give a metal moments that are too large, or that the real one lacks, and can choose the wrong order."], "caution": "The crystal's structure or ground state is in some doubt; see the notes after the results.", "values": {"is_altermagnet": false, "largest_spin_moment_within_a_sphere_μB": 2.1}, "structure": {"cell": {"a": 5.771}, "sites": [["V", "4a", 0, 0, 0], ["Fe", "4c", 0.25, 0.25, 0.25], ["Ni", "4d", 0.75, 0.75, 0.75], ["Ga", "4b", 0.5, 0.5, 0.5]], "relaxed_in": "r²SCAN", "starting_structure": "a calculated one from the Open Quantum Materials Database"}, "ground_state": {"method": "r²SCAN", "program": "dft", "energy_above_hull_meV_per_atom": 38, "magnetic_order": "antiferromagnetic"}, "notes_on_the_results": {"notes": ["In the calculated order, spins are opposed in 2/3 of the Fe–Fe pairs at 4.08 Å and in none at 5.77 Å. The real crystal's pattern can be another.", "It isn't an altermagnet, since a translation takes one spin's atoms to the other's, which makes the two spins' bands the same at every k-point. None of the orders that were searched is one.", "The remaining notes are on the crystal's structure and ground state.", "In its magnetic order, a distortion strains the crystal by up to 0.9%, which is averaged out in the structure that is given."]}}